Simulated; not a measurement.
{"property": "binding energies and charge levels of a defect pair", "host": "4H-SiC", "formula": "SiC", "space_group": "P6_3mc", "defect": "P on a site of C next to Ti on a site of Si", "symbol": "P_C–Ti_Si", "method": "The defects' values and the gaps are calculated by DFT, and not measured. The main ones are the hybrid HSE06's, with r²SCAN's beside them where those were obtained. The program is the DFT code, a plane-wave PAW code, at 420 eV, with one mean-value k-point in each supercell. In every functional the cell is held at r²SCAN's lattice, and the host's sites and the distances between them are r²SCAN's. At each charge r²SCAN relaxed many starts in the small cell (sites, bonds made or broken, spins and random moves), and the best of those in the main cell. HSE06 then relaxed the best few at the charges that might be stable, with further starts where a carrier might settle on one atom. In the main cell the lowest states' energies add r²SCAN's change from that k-point to a 2×2×2 mesh. Charged cells have Kumagai and Oba's correction (Phys. Rev. B 89, 195205), by our own code, with the static permittivity. Band edges are the perfect crystal's in the same functional, a hybrid's from a coarse mesh plus r²SCAN's change to a fine one, and they aren't shifted to the measured gap. As a check of the size, r²SCAN's lowest structures were relaxed again in the large cell. There is no spin–orbit coupling, dispersion term or vibrational energy. Each run's spin is collinear and fixed. Open shells with no net spin were tried only on dangling bonds in a covalent crystal, or where some moments had turned over by themselves. Holes on separate anions were mostly tried only with parallel spins, so their net spin is undecided.", "known_error": "Against 60 measured levels of pairs, most of them in Si and none a deep one in an oxide, this method's HSE06 missed by 0.09 eV on average and by at most 0.42, so close levels or spins may be in the wrong order, and 14 of the 60 came out metastable or at or beyond a band's edge. Against 18 measured binding energies HSE06 missed by 0.21 eV on average and by at most 0.74, nearly always binding too strongly. Other functionals' values weren't checked against measurements. Levels in wide-gap oxides and nitrides are probably less sure, since they move with the share of exact exchange. The large cell moved about 95% of r²SCAN's levels and bindings by 0.09 eV or less, though it tends to move a layered host's further. Searching 61 defects again, with three times the random moves, found a lower state in HSE06 for 5 of them, by 0.2 to 0.5 eV, and at 7 of 183 stable charges.", "definitions": "The two parts are nearest neighbours of their kinds of site, and an interstitial lies beside its partner or on an atom beside it. A binding energy is the separate parts' energy less the pair's, so it's positive where they attract. At a fixed charge the parts share it in the cheapest way that their counted states allow, which may leave a hole (h⁺) or an electron (e⁻) to the crystal. At a given Fermi level each has its own stable charge, and electrons come and go at that level. A neutral defect is the lowest of its neutral state and its charged ones with their carriers given to the crystal, at the band's edge or self-trapped. Each charge has the lowest sites, shape and spin that were found for it, so a level may join states on unlike sites. Levels are thermodynamic. Stable charges, structures and unlabelled values are HSE06's. A level at or just beyond an edge is of a localised state, and may lie inside the real gap, above all where HSE06's is too narrow. Another functional's values are for the same charges, from its own valence band, and may lie outside its own gap. They're left out where no such state was obtained in it, or its lowest isn't counted. A state isn't counted if a carrier has over 30% of its weight spread on the far half of the atoms, so shallow, hydrogen-like levels are missing, and such a donor or acceptor shows as charged across the gap. Nor is one in which the host breaks down at an extreme charge, by joining its anions with more holes than the parts bring or by further atoms leaving their sites, though most that have a milder charge's shape do count, as do most pairs with v_O at +2. Such states weren't searched in full. A state's energy is its cell's less the perfect cell's, with its electrons exchanged at the valence band's top and no reservoir for its atoms. Its nearest atoms are in Å from its middle. An atom's moment is the spin in its share of the cell, which can be a neighbour's dangling bond's. A small v is a vacancy.", "notes_with_values_in_HSE06_unless_they_name_another_method": [], "band_gap_eV": {"HSE06": 3.14, "r2SCAN": 2.6}, "binding_energies": {"at_fixed_charge": [{"reaction": "P_C(+1) + Ti_Si(0) → P_C–Ti_Si(+1)", "binding_eV": {"HSE06": 0.48, "r2SCAN": 0.46, "r2SCAN_in_the_large_cell": 0.48}}, {"reaction": "P_C(+1) + Ti_Si(-1) → P_C–Ti_Si(0)", "binding_eV": {"HSE06": 1.15, "r2SCAN": 1.17, "r2SCAN_in_the_large_cell": 1.17}}], "by_fermi_level_in_HSE06": [{"fermi_level": "the valence band's top", "reaction": "P_C(+1) + Ti_Si(0) → P_C–Ti_Si(+1)", "binding_eV": {"HSE06": 0.48}}, {"fermi_level": "mid-gap", "reaction": "P_C(+1) + Ti_Si(0) → P_C–Ti_Si(+1)", "binding_eV": {"HSE06": 0.48}}, {"fermi_level": "the conduction band's bottom", "reaction": "P_C(+1) + Ti_Si(-1) → P_C–Ti_Si(0)", "binding_eV": {"HSE06": 1.15}}], "between_neutral_defects_in_HSE06": {"binding_eV": {"HSE06": 1.27}, "with_their_carriers_in_the_crystal": ["P_C(+1)"]}, "further_apart_in_r2SCAN": {"charge": 1, "about": "Some pairings beyond nearest neighbours, on the nearest pair's kinds of site, each relaxed once at its spin, with no search. A negative energy means that it's bound more strongly.", "pairings": [{"sites_apart_Å": 3.15, "energy_above_the_nearest_pair_eV": {"r2SCAN": 0.23}}, {"sites_apart_Å": 3.61, "energy_above_the_nearest_pair_eV": {"r2SCAN": 0.42}}, {"sites_apart_Å": 4.4, "energy_above_the_nearest_pair_eV": {"r2SCAN": 0.49}}]}}, "stable_charges_in_HSE06": [1, 0], "charge_transition_levels": [{"transition": "(+1/0)", "above_valence_band_eV": {"HSE06": 2.35, "r2SCAN": 2.04, "r2SCAN_in_the_large_cell": 2.03}, "below_conduction_band_in_HSE06_eV": 0.79}], "levels_at_or_just_beyond_an_edge_in_HSE06": [{"transition": "(0/-1)", "above_valence_band_eV": {"HSE06": 3.14, "r2SCAN": 2.68, "r2SCAN_in_the_large_cell": 2.65}, "below_conduction_band_in_HSE06_eV": 0.0}], "parts_alone": {"P_C": {"stable_charges_in_HSE06": [1], "charge_transition_levels": []}, "Ti_Si": {"stable_charges_in_HSE06": [0, -1], "charge_transition_levels": [{"transition": "(0/-1)", "above_valence_band_eV": {"HSE06": 3.02, "r2SCAN": 2.75, "r2SCAN_in_the_large_cell": 2.72}, "below_conduction_band_in_HSE06_eV": 0.12}]}}, "states": [{"method": "HSE06, with r²SCAN's change to the finer mesh in its energy", "charge": 1, "stable_for_fermi_levels_eV": [0.0, 2.35], "net_spin_μB": 0, "structure": "One P lies on a 4-fold site of C, with 3 Si at 2.16 to 2.17 Å and 1 Ti at 2.39 Å. One Ti lies 0.72 Å from a 4-fold site of Si, with 4 C at 1.97 to 2.30 Å, 1 P at 2.39 Å and 3 Si at 2.64 Å. Those two atoms are 2.39 Å apart.", "energy_eV": {"HSE06": -2367.227}, "of_which_Kumagai_Oba_correction_eV": 0.279, "nearest_atoms": ["P 0.00 0.00 1.20", "Ti 0.00 0.00 -1.20", "C 0.00 -1.97 -1.15", "C -1.71 0.98 -1.15", "C 1.71 0.99 -1.15", "Si 0.00 1.97 2.09", "Si 1.71 -0.98 2.09", "Si -1.71 -0.99 2.09", "C 0.00 0.00 -3.50", "Si 0.00 -1.90 -3.03", "Si -1.64 0.95 -3.03", "Si 1.65 0.95 -3.03"]}, {"method": "HSE06, with r²SCAN's change to the finer mesh in its energy", "charge": 0, "stable_for_fermi_levels_eV": [2.35, 3.14], "net_spin_μB": 1, "structure": "One P lies on a 4-fold site of C, with 3 Si at 2.15 to 2.16 Å and 1 Ti at 2.36 Å. One Ti lies 0.66 Å from a 4-fold site of Si, with 4 C at 1.97 to 2.40 Å, 1 P at 2.36 Å and 1 Si at 2.63 Å. Those two atoms are 2.36 Å apart. Its largest moments, in μB, are 0.71 on Ti.", "energy_eV": {"HSE06": -2364.879}, "of_which_Kumagai_Oba_correction_eV": 0, "nearest_atoms": ["P 0.02 -0.02 1.18", "Ti -0.02 0.02 -1.18", "C -1.74 0.98 -1.22", "C 1.79 0.98 -1.23", "C 0.03 -2.03 -1.23", "Si 0.03 1.95 2.05", "Si -1.69 -1.01 2.05", "Si 1.73 -1.00 2.04", "C 0.03 -0.03 -3.58", "Si -1.60 0.91 -3.08"]}, {"method": "HSE06, with r²SCAN's change to the finer mesh in its energy", "charge": -1, "stable_for_fermi_levels_eV": null, "net_spin_μB": 2, "structure": "One P lies on a 4-fold site of C, with 3 Si at 2.15 Å and 1 Ti at 2.35 Å. One Ti lies 0.68 Å from a 4-fold site of Si, with 4 C at 2.06 to 2.42 Å, 1 P at 2.35 Å and 3 Si at 2.63 Å. Those two atoms are 2.35 Å apart. Its largest moments, in μB, are 1.13 on Ti.", "energy_eV": {"HSE06": -2361.737}, "of_which_Kumagai_Oba_correction_eV": 0.035}], "search": {"charges_tried": [-3, -2, -1, 0, 1, 2, 3], "r2SCAN_relaxations_in_the_small_cell": 353, "r2SCAN_relaxations_in_the_main_cell": 19, "HSE06_relaxations": 7}, "host_crystal": {"lattice": "relaxed in r²SCAN", "primitive_cell_Å": ["3.0775 0.0000 0.0000", "-1.5388 2.6652 0.0000", "0.0000 0.0000 10.0765"], "atoms_Å": ["Si 0.0000 0.0000 10.0762", "Si 0.0000 0.0000 5.0380", "Si 0.0000 1.7768 2.5194", "Si 1.5388 0.8884 7.5577", "C 0.0000 0.0000 1.8885", "C 0.0000 0.0000 6.9268", "C 0.0000 1.7768 4.4143", "C 1.5388 0.8884 9.4526"], "static_permittivity_in_r2SCAN_xx_yy_zz": [9.7, 9.7, 10.4], "supercells": {"small": {"atoms": 96, "nearest_image_Å": 10.7}, "main": {"atoms": 160, "nearest_image_Å": 12.3, "matrix": [[0, 4, 0], [2, -1, -1], [-5, -2, 0]], "k_point": [0.188, 0.145, 0.25]}, "large": {"atoms": 320, "nearest_image_Å": 15.9}}}, "run_times": ["search of many r²SCAN relaxations, four at a time, in the small cell, 10 runs (96 atoms): 416 to 1,354 s each on 16 vCPUs (AMD EPYC, Intel Xeon).", "r²SCAN relaxation, in the main cell, 23 runs: 28 to 243 s each on 8 vCPUs (AMD EPYC, Intel Xeon).", "HSE06 band edges, in the primitive cell (8 atoms): 8 s on 32 vCPUs (AMD EPYC).", "r²SCAN band edges, in the primitive cell, 2 runs (8 atoms): 6 to 10 s each on 32 vCPUs (AMD EPYC).", "HSE06 relaxation, in the main cell, 8 runs: 5 to 20 s each on one H100.", "r²SCAN single point, in the main cell on 2×2×2 k-points, 12 runs: 32 to 76 s each on 16 vCPUs (AMD EPYC).", "r²SCAN single point, in the main cell, 3 runs: 23 to 53 s each on 8 vCPUs (AMD EPYC).", "r²SCAN relaxation, in the large cell: 31 s on 32 vCPUs (AMD EPYC).", "r²SCAN relaxation, in the large cell, 3 runs: 5 to 7 s each on one H100."]}